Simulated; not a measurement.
{"step": "Al(C2H5)3Cl* + ScCl2* → Al(C2H5)2Cl* + Sc(C2H5)Cl2*", "face": "Al₃Sc(111)", "about": "Part of a network of reactions for the thermal atomic layer deposition of Al3Sc on itself. The slab was cut from the crystal at rev-vdW-DF2's lattice (a = 4.094 Å), and is 7.3 Å thick, with its lowest 50% of atoms held and Al and Sc outermost. In rev-vdW-DF2 it had the lowest surface energy of 9 endings of 5 low-index faces that aren't polar, each in its smallest cell, at chemical potentials midway between those of the film's equilibria with its two neighbouring solids. In rev-vdW-DF2's tests of this slab with Cl, CO and an adatom, a finer k-mesh than the energies' moved an energy of adsorption by up to 0.03 eV (2.3%), a wider cell (where the site was the same) by 0.04 eV (2.8%), and more held layers by 0.11 eV (7.6%), where the percentages are of those energies' mean size.", "method": "Plane-wave PAW DFT in our DFT code. rev-vdW-DF2 made the structures and vibrations, from starts that learned potentials proposed, and r²SCAN+rVV10, optB88-vdW and RPBE are single points on those structures. optB88-vdW is close kin to rev-vdW-DF2, so their agreement shows little, and RPBE has no dispersion, so it binds large fragments too weakly. A star marks what is adsorbed. Each fragment is alone in its cell on a clean face, where a film that grows is crowded and rough. Energies are electronic, with no zero-point energy unless they say so. The slab is Al84Sc28, with its lowest 56 atoms held, in a cell of 2.03 nm² by 27.5 Å, with a dipole correction. Its k-mesh is 2×2 shifted for structures and 2×2 shifted for energies, which are extrapolated from a Gaussian smearing of 0.2 eV. Each energy had a search for lower electronic states. rev-vdW-DF2's also tested for a magnet, and the other methods have spin only where it found one. Wavenumbers are with the slab held still, so by the reduced mass the stretch of a bond to one of its atoms is too low, by up to about half where that atom is much the lighter. Reactants and products are each at their lowest found, and apart, from runs that aren't among those timed here. Atoms count as bonded within 1.22 times the sum of their covalent radii plus 0.1 Å, and hollows of different stacking aren't told apart.", "search": "The learned potential PET-MAD began 18 scans and 40 guesses with the bonds half made, and refined the lowest, which it also tried at 24 other places. Another learned potential climbed from 32 copies of the lowest tops. DFT tried 2 of the lowest paths, and a lower one may exist. Moves between sites and conformers are taken to be faster than the step. One calculator jumped between all these structures, which is the likely cause of any warning on its trajectory's energy.", "known_errors": ["Against 15 barriers of small molecules on Ru, Rh, Ir and NiAl, derived from measurements (three are those of functionals that match molecular beams, one of them RPBE), the mean absolute error was 0.41 eV (46% of the mean size) in rev-vdW-DF2, 0.50 (55%) in r²SCAN+rVV10, 0.35 (39%) in optB88-vdW and 0.16 (18%) in RPBE. On average rev-vdW-DF2 put the 7 from the gas 0.56 eV (77%) too low, the 5 splittings on the surface 0.29 eV (31%) too low and the 3 recombinations 0.28 eV (22%) too high. In rev-vdW-DF2, 29 differences between them of over 0.2 eV (0.87 on average) were 58% off, and 86% had the right sign. So rev-vdW-DF2 missed our pass mark (0.2 eV and 25%, with differences under 50% off and 85% right in sign). RPBE met it. Trends between faces are barely tested. No measured case had a halogen, a precursor or a large ligand, or was on Mo or a silicide.", "In all 26 whole reactions that were checked against tabulated enthalpies (of metal halides, carbonyls and RuO₄), all four methods put the way from the gaseous precursor to the film too far uphill, by a mean 1.6 to 1.9 eV a molecule (47% to 57% of the mean size). Their spread doesn't show this error, and how it's shared among the steps is unknown.", "A random 162 steps were searched again on PET-MAD alone, about three times as hard and from another seed. In rev-vdW-DF2 its top was over 0.1 eV lower (about 14% of a typical barrier) in 24, and that much higher in 11. Only 10 of the lower ones were converged saddles that lead to the products, and those were at most 0.5 eV lower.", "As a test of the program alone, VASP made r²SCAN+rVV10 single points on the same structures for 1099 steps of smaller fragments without spin. Its barriers differed from our DFT code's by a mean 0.004 eV (0.6% of their mean size), and by at most 0.03."], "outcome": "The top is a saddle that was converged on DFT's forces, with a negative curvature along its mode. DFT relaxations from its two sides gave the structures before and after it. Those could stop at 0.05 eV/Å, so either may be a shelf and no true minimum. It's the highest point of a path of several stages, not all of which DFT followed.", "top_above_the_reactants_eV": {"rev-vdW-DF2": 0.22, "r²SCAN+rVV10": 0.25, "optB88-vdW": 0.2, "RPBE": 0.29, "range": "0.09 eV, 37% of their mean size (0.05 eV without RPBE)"}, "reaction_energy_eV": {"rev-vdW-DF2": -0.8, "r²SCAN+rVV10": -0.87, "optB88-vdW": -0.76, "RPBE": -0.55, "range": "0.32 eV, 43% of their mean size (0.11 eV without RPBE)", "signs": "agree"}, "rates": {"about": "By transition-state theory, at kT/h over the highest in free energy of the top and the two sides, with no tunnelling, diffusion or count of equivalent paths. Where two fragments meet, a constant is per site, and is to be multiplied by both coverages. The adsorbate's atoms vibrate harmonically on a rigid slab, with imaginary modes and those under 50 cm⁻¹ raised to that, which understates the entropy of what is loosely bound.", "°C": [200, 300, 400], "forward": {"rev-vdW-DF2_zero_point_change_to_the_top_eV": -0.03, "rev-vdW-DF2_prefactor_over_the_top_at_300_°C_per_s": "2.3e+12", "log10_rate_constant_per_s": {"rev-vdW-DF2": [10.3, 10.6, 10.9], "r²SCAN+rVV10": [10.0, 10.4, 10.7], "optB88-vdW": [10.5, 10.8, 11.1], "RPBE": [9.5, 10.0, 10.4], "range": [1.0, 0.8, 0.7], "range_without_RPBE": [0.5, 0.4, 0.4]}}, "backward": {"rev-vdW-DF2_zero_point_change_to_the_top_eV": 0.02, "rev-vdW-DF2_prefactor_over_the_top_at_300_°C_per_s": "4.9e+12", "log10_rate_constant_per_s": {"rev-vdW-DF2": [1.6, 3.5, 4.9], "r²SCAN+rVV10": [0.6, 2.7, 4.2], "optB88-vdW": [2.3, 4.1, 5.4], "RPBE": [3.5, 5.1, 6.2], "range": [2.9, 2.4, 2.0], "range_without_RPBE": [1.7, 1.4, 1.2]}}}, "in_rev-vdW-DF2": {"apart": {"Al(C2H5)3Cl*": "C to 1 Sc; H to 1 Sc; Cl to 1 Al and 1 Sc", "ScCl2*": "Sc to 3 Al and 2 Sc; Cl to 1 Sc (×2)", "Al(C2H5)2Cl*": "Al to 2 Al and 1 Sc; Cl to 1 Sc", "Sc(C2H5)Cl2*": "Sc to 3 Al and 1 Sc; C to 1 Sc; H to 1 Sc; Cl to 1 Sc (×2)"}, "along_the_path": {"before": {"eV_against_the_top_on_the_structures_mesh": -0.64, "parting_Al1–C16_Å": 2.07, "forming_C16–Sc24_Å": 2.48, "bonded": "Cl to 1 Sc (×3); Sc to 3 Al and 1 Sc"}, "top": {"eV_against_the_top_on_the_structures_mesh": 0.0, "parting_Al1–C16_Å": 3.03, "forming_C16–Sc24_Å": 2.29, "bonded": "Cl to 1 Sc (×3); Sc to 3 Al and 1 Sc"}, "after": {"eV_against_the_top_on_the_structures_mesh": -0.73, "parting_Al1–C16_Å": 4.4, "forming_C16–Sc24_Å": 2.21, "bonded": "Al to 1 Al and 1 Sc; Cl to 1 Sc (×3); Sc to 3 Al and 1 Sc"}}, "at_the_top": {"bonds_to_the_slab_Å": {"Cl23–Sc(s)": [2.64], "Sc24–Al(s)": [2.85, 2.87, 3.02], "Sc24–Sc(s)": [3.65], "Cl25–Sc(s)": [2.6], "Cl26–Sc(s)": [2.64]}, "own_bonds_Å": {"Al1–C2": 1.97, "C2–C5": 1.54, "Al1–C9": 1.96, "C9–C12": 1.54, "C16–C19": 1.53, "Al1–Cl23": 2.27, "C16–Sc24": 2.29, "Sc24–Cl25": 2.47, "Sc24–Cl26": 2.51}, "bader_charge_e": -0.63, "bader_charges_e": {"Al1": 2.17, "C2": -0.68, "C5": 0.03, "C9": -0.67, "C12": 0.03, "C16": -0.42, "C19": -0.01, "Cl23": -0.84, "Sc24": 1.59, "Cl25": -0.73, "Cl26": -0.75}, "work_function_eV": {"clean": 4.43, "with_it": 4.25}, "d_band_centre_of_the_bonded_atoms_when_clean_eV": 1.96, "largest_move_of_a_slab_atom_Å": 0.36, "wavenumbers_cm-1": "53i 31 39 46 50 57 60 67 76 83 86 93 102 109 116 127 144 158 166 168 180 191 202 230 249 267 287 292 308 321 387 509 515 599 612 655 820 828 903 905 937 939 973 979 989 1036 1129 1172 1180 1212 1215 1317 1343 1362 1370 1383 1391 1432 1439 1450 1451 1460 1461 2737 2773 2875 2892 2908 2920 2930 2932 2945 2946 2951 2973 2984 2987 3006", "structure_Å": "Al1 0.00 0.00 3.80; C2 -1.92 -0.43 3.76; H3 -2.11 -1.16 4.56; H4 -2.19 -0.93 2.82; C5 -2.80 0.82 3.96; H6 -2.58 1.35 4.90; H7 -2.66 1.55 3.14; H8 -3.87 0.55 3.97; C9 1.29 0.05 5.28; H10 0.92 0.85 5.95; H11 1.21 -0.89 5.86; C12 2.76 0.33 4.90; H13 3.18 -0.48 4.28; H14 2.86 1.26 4.33; H15 3.40 0.42 5.80; C16 0.92 -2.80 3.13; H17 1.07 -1.79 2.67; H18 1.18 -2.76 4.20; C19 -0.48 -3.37 2.89; H20 -1.16 -3.32 3.76; H21 -0.47 -4.43 2.57; H22 -1.01 -2.78 2.11; Cl23 0.38 1.91 2.65; Sc24 2.61 -3.98 2.13; Cl25 4.42 -2.35 2.56; Cl26 3.17 -6.37 2.66; Sc(s) 0.17 2.16 0.03; Sc(s) 4.53 -1.67 0.06; Al(s) 3.99 -4.44 -0.32; Al(s) 1.23 -5.34 -0.18; Al(s) 1.78 -2.51 -0.19; Sc(s) 3.42 -7.19 0.16"}}, "notes": ["Whatever has over nine atoms other than H is in a wider cell than the rest. Each energy is taken against its own cell's clean slab."], "run_times": ["a search for a fragment's poses with the learned potential PET-MAD (135 atoms): 1,426 s on 16 vCPUs (Intel Xeon).", "a search for a step's saddles with the learned potential PET-MAD (138 atoms): 3,751 s on 16 vCPUs (AMD EPYC).", "rev-vdW-DF2 search for a saddle and its ends in our DFT code, with the learned potential PET-MAD choosing the steps (138 atoms): 2,897 s on 16 vCPUs (Intel Xeon).", "rev-vdW-DF2 relaxation of a slab in our DFT code (112 atoms): 53 s on 16 vCPUs (AMD EPYC).", "rev-vdW-DF2 single point on a slab in our DFT code, with a search for lower electronic states, 3 runs (112 to 138 atoms): 47 to 405 s each on 16 vCPUs (AMD EPYC).", "r²SCAN+rVV10 single point on a slab in our DFT code, with a search for lower electronic states, 2 runs (112 to 138 atoms): 134 to 153 s each on 16 vCPUs (AMD EPYC).", "optB88-vdW single point on a slab in our DFT code, with a search for lower electronic states, 2 runs (112 to 138 atoms): 37 to 62 s each on 16 vCPUs (AMD EPYC).", "RPBE single point on a slab in our DFT code, with a search for lower electronic states, 2 runs (112 to 138 atoms): 33 to 37 s each on 16 vCPUs (AMD EPYC).", "searches for saddles and their ends with a learned potential, and not DFT (138 atoms): 48 s on one shared H100.", "rev-vdW-DF2 force constants of an adsorbate by finite differences in our DFT code, 5 runs (138 atoms): 706 to 2,335 s each on 16 vCPUs (AMD EPYC, Intel Xeon)."]}